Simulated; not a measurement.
{"formula": "MgHf3Co4", "space_group": "R-3m", "property": "relaxed structure and formation energy", "method": {"name": "r²SCAN", "program": "dft", "known_error": "On magnetic metals in our tests, it missed measured formation enthalpies by 0.08 eV per atom and volumes by 2% on average. Its competing phases and elements may have used any of our builds. Put on one zero, their energies agreed within 0.13 meV per atom in nine of ten, but about one magnetic run in fifty ended in another state."}, "notes": ["A learned potential took the relaxation's first steps, and DFT finished it. No distortion of lower symmetry was looked for, except any that an order of spins or orbitals brings, so the crystal may be unstable against one.", "The values with spin–orbit coupling rest on a further run, with no atom moved and the spins started along c. All the others leave it out.", "The hull is built from a list of measured and predicted phases of these elements, in the same method. Most of those were relaxed by a learned potential and then loosely by DFT, which in a few left the potential's cell as it was.", "In our tests the cohesive energies of 22 transition metals missed by 0.4 eV per atom on average, and a compound carries its elements' errors in proportion.", "The states at the Fermi level are averaged over about 0.1 eV.", "A label such as Hf1 counts that element's sites, in the structure's order.", "Our list of phases has no other structure of this formula, so none was compared.", "r²SCAN puts the magnetic metals Cr, Fe and Co too low in energy beside many of their compounds, so one that has been made can seem unstable, most of all where that element is among its competing phases. In our tests, the formation energies of CoSb, Co₂P, Zr₂Co, HfCo₂, FeGe, FeSi and Cr₃Si lay about 0.1 to 0.2 eV per atom above measured ones, but those of Pt's alloys with Cr or Fe (CrPt₃, FePt, FePt₃ and Fe₃Pt) lay about as far below.", "r²SCAN can give a metal moments that are too large, or that the real one lacks, and can choose the wrong order."], "values": {"formation_energy_eV_per_atom": -0.302, "energy_above_hull_meV_per_atom": 16, "cohesive_energy_eV_per_atom": 5.26, "band_gap_eV": 0.0, "states_at_fermi_level_per_eV_per_atom": 0.34, "unenhanced_sommerfeld_coefficient_mJ_per_K2_per_mol_of_atoms": 0.8, "density_g_per_cm3": 10.89, "volume_Å3_per_atom": 15.17, "magnetic_order": "ferromagnetic", "kind_of_order_is_decided_in_this_method": true, "net_moment_μB_per_formula_unit": 2.18, "formation_energy_with_spin_orbit_eV_per_atom": -0.31, "band_gap_with_spin_orbit_eV": 0.0, "states_at_fermi_level_with_spin_orbit_per_eV_per_atom": 0.34, "dimensions_of_bonding": 3, "is_polar": false, "nearest_neighbours_Å": {"Hf–Co": 2.64, "Mg–Co": 2.72}, "neighbours": {"Mg": "8 Co (6 at 2.72 and 2 at 2.76 Å) and 6 Hf at 3.06 Å", "Hf1": "8 Co (2 at 2.64 and 6 at 2.68 Å) and 6 Hf at 3.18 Å", "Hf2": "8 Co (3 at 2.65, 1 at 2.67 and 4 at 2.75 Å), 3 Mg at 3.06 Å and 3 Hf at 3.18 Å", "Co1": "7 Hf (3 at 2.68 and 4 at 2.75 Å), 1 Mg at 2.76 Å and 6 Co (3 at 3.06 and 3 at 3.11 Å)", "Co2": "5 Hf (1 at 2.64, 3 at 2.65 and 1 at 2.67 Å), 3 Mg at 2.72 Å and 6 Co (3 at 3.11 and 3 at 3.19 Å)"}, "lowest_mixture_of_other_formulas": [{"formula": "HfCo", "space_group": "Pm-3m", "share_of_atoms": 0.662, "formation_energy_eV_per_atom": -0.412, "structure_is_from": "the Materials Project"}, {"formula": "Hf6Co23", "space_group": "Fm-3m", "share_of_atoms": 0.213, "formation_energy_eV_per_atom": -0.211, "structure_is_from": "the Materials Project"}, {"formula": "Mg", "share_of_atoms": 0.125}], "energy_above_that_mixture_meV_per_atom": 16}, "structure": {"cell": {"a": 4.409, "c": 21.627}, "sites": [["Mg", "3a", 0, 0, 0], ["Hf", "3b", 0, 0, 0.5], ["Hf", "6c", 0, 0, 0.2546], ["Co", "6c", 0, 0, 0.1275], ["Co", "6c", 0, 0, 0.3779]], "relaxed_in": "r²SCAN", "before_relaxation": {"source": "a guess, made by putting other elements into a known structure and scaling its cell", "space_group": "R-3m", "cell": {"a": 4.397, "c": 21.504}, "sites": [["Mg", "3a", 0, 0, 0], ["Hf", "3b", 0, 0, 0.5], ["Hf", "6c", 0, 0, 0.2527], ["Co", "6c", 0, 0, 0.1296], ["Co", "6c", 0, 0, 0.3804]]}}, "notes_on_the_results": {"notes": ["The formation energy is relative to hcp Mg, hcp Hf and ferromagnetic fcc Co (lower in r²SCAN than its usual form)."]}, "run_times": {"relaxation_and_ground_state": ["The learned potential PET-OMat, first guess at the structure, which DFT may not use (8 atoms): 9 s on 4 vCPUs (AMD EPYC).", "r²SCAN single point, 6 runs (8 atoms): from 10 s (108 k-points, spin-polarised) to 31 s (392 k-points, spin-polarised, light settings) on 4 vCPUs (AMD EPYC), summing to 1.8 min.", "r²SCAN single point, 14 runs (spin-polarised): from 8 s (16 atoms, 196 k-points, light settings) to 69 s (16 atoms, 378 k-points) on 16 vCPUs (AMD EPYC), summing to 6.2 min.", "r²SCAN relaxation, 4 runs (spin-polarised): from 15 s (8 atoms, 392 k-points, 6 steps) to 44 s (16 atoms, 160 k-points, 5 steps) on 16 vCPUs (AMD EPYC), summing to 2.4 min.", "r²SCAN single point (16 atoms, 196 k-points, spin-polarised, light settings): 4.4 min on 16 vCPUs (AMD EPYC).", "r²SCAN single point with band energies (8 atoms, 864 k-points, bands at 180 k-points, spin-polarised): 25 s on 16 vCPUs (AMD EPYC).", "r²SCAN single point with density of states (8 atoms, 196 k-points, 1,568-point k-mesh for the density of states, spin-polarised): 15 s on 16 vCPUs (AMD EPYC).", "r²SCAN+SOC single point with density of states (8 atoms, 196 k-points, 1,568-point k-mesh for the density of states): 44 s on 16 vCPUs (AMD EPYC).", "Together these used 4.0 vCPU-hours."]}}